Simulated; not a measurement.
{"fragment": "MoO", "formula": "MoO", "face": "Mo₅Si₃(110)", "about": "Part of a network of reactions for the thermal atomic layer deposition of Mo5Si3 on itself. The slab was cut from the crystal at rev-vdW-DF2's lattice (a = 9.661, c = 4.905 Å), and is 6.8 Å thick, with its lowest 39% of atoms held and Si outermost. In rev-vdW-DF2 it had the lowest surface energy of 18 endings of 3 low-index faces that aren't polar, each in its smallest cell, at chemical potentials midway between those of the film's equilibria with its two neighbouring solids. In rev-vdW-DF2's tests of this slab with Cl, CO and an adatom, a finer k-mesh than the energies' moved an energy of adsorption by up to 0.01 eV (0.7%), a wider cell (where the site was the same) by 0.010 eV (0.5%), and more held layers by 0.11 eV (5.8%), where the percentages are of those energies' mean size.", "method": "Plane-wave PAW DFT. rev-vdW-DF2 made the structures and vibrations, from starts that learned potentials proposed, and r²SCAN+rVV10, optB88-vdW and RPBE are single points on those structures. optB88-vdW is close kin to rev-vdW-DF2, so their agreement shows little, and RPBE has no dispersion, so it binds large fragments too weakly. A star marks what is adsorbed. Each fragment is alone in its cell on a clean face, where a film that grows is crowded and rough. Energies are electronic, with no zero-point energy unless they say so. The slab is Mo30Si24, with its lowest 21 atoms held, in a cell of 1.01 nm² by 22.5 Å, with a dipole correction. Its k-mesh is 2×2 shifted for structures and 3×3 for energies, which are extrapolated from a Gaussian smearing of 0.2 eV. Each energy had a search for lower electronic states. rev-vdW-DF2's also tested for a magnet, and the other methods have spin only where it found one. Free molecules and solids were relaxed in rev-vdW-DF2 too, in cells and meshes of their own, and each method has one cutoff for them and the slab. Atoms count as bonded within 1.22 times the sum of their covalent radii plus 0.1 Å, and hollows of different stacking aren't told apart. Wavenumbers are with the slab held still, so by the reduced mass the stretch of a bond to one of its atoms is too low, by up to about half where that atom is much the lighter.", "search": "The learned potential PET-MAD relaxed 40 starts, which were made by docking it at random sites. It then tried 16 changes to the lowest. Another learned potential relaxed 48 more starts. DFT relaxed 2 of the proposed structures.", "known_errors": ["Against 9 binding energies of H, O and small molecules on Ru, Rh and Ir, derived from measurements, the mean absolute error was 0.33 eV (29% of the mean size) in rev-vdW-DF2, 0.49 (43%) in r²SCAN+rVV10, 0.33 (29%) in optB88-vdW and 0.29 (25%) in RPBE. In rev-vdW-DF2, all of them were too strong. RPBE's error is mostly that of NH₃ and two alkanes, which it binds too weakly or not at all. In rev-vdW-DF2, 7 differences between them of over 0.2 eV (0.61 on average) were 25% off, and 100% had the right sign. So rev-vdW-DF2 missed our pass mark (0.2 eV and 25%, with differences under 50% off and 85% right in sign). Trends between faces are barely tested. No measured case had a halogen, a precursor or a large ligand, or was on Mo or a compound.", "In all 26 whole reactions that were checked against tabulated enthalpies (of metal halides, carbonyls and RuO₄), all four methods put the way from the gaseous precursor to the film too far uphill, by a mean 1.6 to 1.9 eV a molecule (47% to 57% of the mean size). Their spread doesn't show this error, and how it's shared among the steps is unknown.", "A random 75 early fragments were searched again, about three times as hard and from another seed. In rev-vdW-DF2 that found a state over 0.1 eV lower (3% of a mean formation energy) in 6 of them, by at most 0.8 eV. The larger ones among them had had about 50 to 65 starts on PET-MAD, where later ones have 112."], "formation_energy_eV": {"reaction": "Mo(solid) + H2O(g) → MoO* + H2(g)", "rev-vdW-DF2": 0.23, "r²SCAN+rVV10": 0.28, "optB88-vdW": 0.12, "RPBE": 0.17, "range": "0.16 eV, 80% of their mean size (0.16 eV without RPBE)", "signs": "agree"}, "in_rev-vdW-DF2": {"bonded": "Mo to 3 Mo and 3 Si", "bonds_to_the_slab_Å": {"Mo1–Si(s)": [2.44, 2.49, 2.5], "Mo1–Mo(s)": [3.09, 3.1, 3.1]}, "own_bonds_Å": {"Mo1–O2": 1.69}, "bader_charge_e": 0.2, "bader_charges_e": {"Mo1": 0.97, "O2": -0.78}, "work_function_eV": {"clean": 4.92, "with_it": 5.52}, "d_band_centre_of_the_bonded_atoms_when_clean_eV": -0.35, "largest_move_of_a_slab_atom_Å": 0.12, "wavenumbers_cm-1": "73 100 164 183 244 943", "poses_and_their_eV_above_it_on_the_structures_mesh": [["Mo to 3 Mo and 3 Si", 0.0], ["Mo to 3 Mo and 3 Si; O to 2 Mo", 0.06]], "structure_Å": "Mo1 0.00 0.00 0.90; O2 -0.36 -0.39 2.51; Mo(s) 0.62 0.67 -2.05; Si(s) -1.08 -1.16 -0.95; Mo(s) -1.88 1.55 -1.01; Mo(s) 1.69 -1.76 -1.01; Si(s) 2.27 0.64 0.09; Si(s) 0.46 2.31 0.09"}, "run_times": ["a search for a fragment's poses with the learned potential PET-MAD (56 atoms): 151 s on 16 vCPUs (Intel Xeon).", "relaxations with a learned potential, and not DFT (56 atoms): 6 s on one shared H100.", "rev-vdW-DF2 relaxation of a slab, 3 runs (54 to 56 atoms): 20 to 139 s each on 16 vCPUs (AMD EPYC).", "rev-vdW-DF2 single point on a slab, with a search for lower electronic states, 4 runs (54 to 56 atoms): 14 to 202 s each on 16 vCPUs (AMD EPYC, Intel Xeon).", "r²SCAN+rVV10 single point on a slab, with a search for lower electronic states, 2 runs (54 to 56 atoms): 105 to 178 s each on 16 vCPUs (Intel Xeon).", "optB88-vdW single point on a slab, with a search for lower electronic states, 2 runs (54 to 56 atoms): 19 to 47 s each on 16 vCPUs (AMD EPYC, Intel Xeon).", "RPBE single point on a slab, with a search for lower electronic states, 2 runs (54 to 56 atoms): 16 to 30 s each on 16 vCPUs (AMD EPYC, Intel Xeon).", "rev-vdW-DF2 force constants of an adsorbate by finite differences in the DFT code (56 atoms): 90 s on 16 vCPUs (AMD EPYC)."]}